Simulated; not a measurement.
{"formula": "Bi2GeO5", "space_group": "C2/c", "property": "large polarons", "method": {"name": "r²SCAN, by Fröhlich's model and Feynman's solution of it, from the band masses, the Born charges and the vibrations at Γ", "program": "dft", "known_error": "In our tests on six simple semiconductors and halides, the electrons' coupling lay within 20% of the value that follows from measurements in five (listed by Devreese, arXiv:cond-mat/0004497) and was half of it in CuCl (whose measured phonon we took from memory), and holes, edges of d or f bands and compounds of Pb, Bi or Po weren't tested."}, "notes": ["Spin–orbit coupling is left out. Where an edge is made of the levels of Bi, other than s levels, it can change that carrier's mass severalfold, and the other values change with the mass.", "Masses are in electron masses, at the polar phonons' energy from each band edge, and α is the Fröhlich coupling. The model leaves out short-range forces, which can trap a carrier whatever its α.", "Here k is in the reciprocal vectors of the cell that is given.", "The remaining notes are on the crystal's structure and ground state.", "With spin–orbit coupling a gap in r²SCAN is usually too narrow, so it needn't be nearer the real one than the gap without."], "caution": "Some of these results are doubtful; see the notes after them.", "structure": {"cell": {"a": 15.097, "b": 7.027, "c": 11.242, "beta": 122.27}, "sites": [["Bi", "8f", 0.0461, 0.2442, 0.4911], ["Bi", "8f", 0.1431, 0.1114, 0.8463], ["Ge", "8f", 0.1825, 0.4088, 0.3141], ["O", "8f", 0.0239, 0.086, 0.9079], ["O", "8f", 0.0883, 0.5072, 0.1515], ["O", "8f", 0.1263, 0.2017, 0.3339], ["O", "8f", 0.1982, 0.1339, 0.6727], ["O", "8f", 0.2046, 0.4357, 0.9504]], "relaxed_in": "r²SCAN", "starting_structure": "a calculated one from the Alexandria database"}, "values": {"electron_frohlich_coupling": 2.93, "electron_polaron_binding_meV": 136, "electron_polaron_mass_m_e": 1.4, "hole_frohlich_coupling": null, "hole_polaron_binding_meV": null, "hole_polaron_mass_m_e": null, "mean_longitudinal_polar_phonon_meV": 44}, "ground_state": {"method": "r²SCAN", "program": "dft", "energy_above_hull_meV_per_atom": 51, "magnetic_order": "none"}, "notes_on_the_results": {"notes": ["ε∞ is 4.79 and ε₀ is 40.1, and 1/ε∞ − 1/ε₀, as a mean over directions, is 0.181. The longitudinal polar modes that screen most lie between 18 and 99 meV. One mean stands for them only roughly.", "Electrons, at the zone-boundary point k = (0.5, 0.5, −0.5): the conductivity mass is 0.74, and α uses ⟨√m⟩² = 0.75. Summed over the polar modes, α is 2.93, and with a mean phonon of 45 meV the length √(ħ/2mω) is 10.7 Å. The polaron is bound by 136 meV, and its mass is 1.4.", "Holes, at Γ: the conductivity mass is 6.4, and α uses ⟨√m⟩² = 9.4. Summed over the polar modes, α is 10.37, and with a mean phonon of 45 meV the length √(ħ/2mω) is 3.0 Å. The polaron is bound by 636 meV, and its mass is 1600. With the band's anisotropy, the coupling is taken to add to the polaron's mass as α = 11.72 would in a round band. By direction and band, the masses run from about 4.9 to 32 or more, so one mass stands for them only roughly. The polaron's binding and mass are unsure, since so strongly coupled a carrier may well trap itself and hop, which a large polaron's model doesn't describe. None of these numbers for the holes counts as a value, since in r²SCAN another valley at a point near k = (0.73, 0.34, −0.35), or a flat stretch of the band, lies within 0.05 eV of their edge, and the model leaves that out.", "The remaining notes are on the crystal's structure and ground state.", "Another structure of this formula, one from the Materials Project in space group Cmc2_1, lies 43 meV per atom below the crystal.", "The ground state's band edges weren't searched for again with spin–orbit coupling, so its gap with that may be too wide.", "Without spin–orbit coupling, a wide gap in r²SCAN of an oxide of Bi is typically within about 10% of the measured edge of absorption."]}, "run_times": {"this_property": ["r²SCAN DFPT Γ-point phonons, permittivity and Born charges with their ground state (32 atoms, 24 k-points, further k-points of its own for the field's response): 2.5 min on 16 vCPUs (Intel Xeon).", "r²SCAN DFPT Γ-point phonons with their ground state (32 atoms, 72 k-points): 4.4 min on 16 vCPUs (Intel Xeon).", "r²SCAN single point with band energies, 4 runs (32 atoms, 24 k-points): from 20 s (bands at 26 k-points) to 66 s (bands at 105 k-points) on 16 vCPUs (Intel Xeon), summing to 2.9 min.", "Together these used 2.6 vCPU-hours."]}}